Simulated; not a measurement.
{"formula": "C15H11NOS2", "space_group": "P-1", "property": "refractive index and optical absorption", "method": {"name": "r²SCAN+rVV10 by independent particles, moved to HSE06's gap, without excitons, local fields, phonons or spin–orbit coupling", "program": "dft", "known_error": "In our tests on three crystals of molecules or rare-gas atoms the refractive index was 6 to 9% too high, partly because their relaxed cells are denser than the measured ones."}, "notes": ["Local fields, which are strong in a molecule or a molecular ion, would lower the index most along its bonds, and can halve the birefringence, though they hardly changed a carbonate's.", "The onsets rest on HSE06's gap, which is too narrow in such crystals, and leave out excitons, which lower a real edge and so take back much of that error, or reverse it. In our two tests, that gap lay 0.3 and 0.4 eV above the measured edge of absorption.", "Coordinates of k are in the reciprocal axes of the conventional cell.", "The remaining notes are on the crystal's structure and ground state.", "In a crystal of molecules, the gap in r²SCAN+rVV10 was typically 35 to 45% narrower than by G₀W₀ in our tests."], "structure": {"cell": {"a": 5.542, "b": 9.475, "c": 12.05, "alpha": 85.32, "beta": 88.01, "gamma": 85.29}, "sites": [["C", "2i", 0.0169, 0.201, 0.4017], ["C", "2i", 0.0219, 0.3331, 0.4615], ["C", "2i", 0.0248, 0.9485, 0.2957], ["C", "2i", 0.1744, 0.0099, 0.6374], ["C", "2i", 0.1777, 0.8839, 0.5856], ["C", "2i", 0.2135, 0.1583, 0.3331], ["C", "2i", 0.2181, 0.0342, 0.2796], ["C", "2i", 0.2845, 0.3256, 0.0166], ["C", "2i", 0.2703, 0.7599, 0.877], ["C", "2i", 0.3, 0.6996, 0.2731], ["C", "2i", 0.3626, 0.4026, 0.1013], ["C", "2i", 0.3652, 0.569, 0.2172], ["C", "2i", 0.3511, 0.8341, 0.9608], ["C", "2i", 0.4295, 0.2084, 0.9866], ["C", "2i", 0.414, 0.6407, 0.8469], ["H", "2i", 0.0936, 0.4187, 0.4071], ["H", "2i", 0.14, 0.3144, 0.5332], ["H", "2i", 0.1583, 0.6307, 0.5083], ["H", "2i", 0.1162, 0.3599, 0.9755], ["H", "2i", 0.1006, 0.7923, 0.837], ["H", "2i", 0.3246, 0.0766, 0.6253], ["H", "2i", 0.2409, 0.9257, 0.9876], ["H", "2i", 0.3304, 0.8531, 0.5316], ["H", "2i", 0.3656, 0.2235, 0.3216], ["H", "2i", 0.3712, 0.0041, 0.2257], ["H", "2i", 0.3745, 0.149, 0.9199], ["O", "2i", 0.4282, 0.7388, 0.3425], ["N", "2i", 0.2423, 0.5216, 0.1401], ["S", "2i", 0.0248, 0.7914, 0.2261], ["S", "2i", 0.3613, 0.5261, 0.7483]], "relaxed_in": "r²SCAN+rVV10", "starting_structure": "a measured one from the Crystallography Open Database"}, "values": {"refractive_index_at_long_wavelengths": 1.93, "electronic_permittivity": 3.74, "refractive_index_at_589_nm": 2.04, "refractive_index_at_589_nm_by_polarisation": {"at 44° from c": 1.67, "at 23° from a": 2.03, "at 33° from b": 2.36}, "birefringence_at_long_wavelengths": 0.553, "birefringence_at_589_nm": 0.696, "abbe_number": 9.7, "onset_of_direct_absorption_at_1_per_μm_eV": 3.06, "onset_above_band_gap_eV": 0.01, "onset_of_direct_absorption_at_10_per_μm_eV": 3.28, "direct_absorption_at_589_nm_per_μm": 0, "efficiency_of_an_ideal_solar_cell_0.5_μm_thick_by_direct_absorption_percent": 3.9}, "ground_state": {"method": "r²SCAN+rVV10", "program": "dft", "energy_above_hull_meV_per_atom": 196, "magnetic_order": "none"}, "notes_on_the_results": {"notes": ["Every transition is moved up by 0.71 eV, which makes the least direct gap 3.06 eV, as in HSE06. That is also its band gap, to within 0.02 eV.", "The transition across r²SCAN+rVV10's least direct gap, at a point near k = (0.5, 0.33, 0.23), is weak: its Kane energy 2|p|²/m is 0.50 eV, as a mean over polarisations. The first transition at that point whose mean Kane energy is 1 eV or more lies 0.67 eV higher.", "Some polarisation reaches 1 per μm at 3.06 eV, and at 3.34 eV all of them do, a spread of 0.29 eV. The first polarisation lies at 39° from b and the last at 47° from c, 82° apart.", "Up to 10 eV, the mean ε₂, smoothed by 0.1 eV, has peaks of 3.7 at 3.8 eV, 6.0 at 5.9 eV and 1.6 at 9.0 eV.", "Sunlight (AM1.5G) offers 1.6 mA/cm² above the band gap of 3.04 eV, of which a film 500 nm thick on a mirror, with no reflection at its front, absorbs 1.6. With only the radiative loss of a perfect absorber with that gap, a film's efficiency would be 3.9%.", "The remaining notes are on the crystal's structure and ground state.", "Its volume ends 8% smaller than in the measured structure from which it began. The calculation leaves out thermal and zero-point expansion."]}, "run_times": {"this_property": ["HSE06 single point with band energies (60 atoms, 16 k-points, bands at 6 k-points): 82 s on 32 vCPUs (Intel Xeon).", "r²SCAN+rVV10 single point with independent-particle optics (60 atoms, 36 k-points, 18-point k-mesh for the optics, 243 bands, k·p interpolation between the k-points): 69 s on 16 vCPUs (Intel Xeon).", "r²SCAN+rVV10 single point with independent-particle optics (60 atoms, 36 k-points, 1 k-point for the optics, 79 empty bands): 48 s on 16 vCPUs (Intel Xeon).", "Together these used 75 vCPU-minutes."]}}